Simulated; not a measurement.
{"formula": "Ag7Au3Ga", "space_group": "P3m1", "property": "relaxed structure and formation energy", "method": {"name": "r²SCAN", "program": "dft", "known_error": "On alloys and other crystals with few anions or none in our tests, it missed measured formation enthalpies by 0.05 eV per atom and volumes by 1.5% on average. Its competing phases and elements may have used any of our builds. Put on one zero, their energies agreed within 0.13 meV per atom in nine of ten, but about one magnetic run in fifty ended in another state."}, "notes": ["A learned potential took the relaxation's first steps, and DFT finished it. No distortion of lower symmetry was looked for, except any that an order of spins or orbitals brings, so the crystal may be unstable against one.", "The values with spin–orbit coupling rest on a further run, with no atom moved. All the others leave it out.", "The hull is built from a list of measured and predicted phases of these elements, in the same method. Most of those were relaxed by a learned potential and then loosely by DFT, which in a few left the potential's cell as it was.", "In our tests the cohesive energies of 22 transition metals missed by 0.4 eV per atom on average, and a compound carries its elements' errors in proportion.", "The states at the Fermi level are averaged over about 0.1 eV.", "A label such as Ag1 counts that element's sites, in the structure's order.", "The formation energy is relative to fcc Ag, fcc Au and α-Ga.", "Our list of phases has no other structure of this formula, so none was compared."], "values": {"formation_energy_eV_per_atom": 0.009, "energy_above_hull_meV_per_atom": 94, "cohesive_energy_eV_per_atom": 3.01, "band_gap_eV": 0.0, "states_at_fermi_level_per_eV_per_atom": 0.33, "unenhanced_sommerfeld_coefficient_mJ_per_K2_per_mol_of_atoms": 0.78, "density_g_per_cm3": 11.78, "volume_Å3_per_atom": 18.14, "magnetic_order": "none", "formation_energy_with_spin_orbit_eV_per_atom": 0.01, "band_gap_with_spin_orbit_eV": 0.0, "states_at_fermi_level_with_spin_orbit_per_eV_per_atom": 0.33, "dimensions_of_bonding": 3, "is_polar": true, "nearest_neighbours_Å": {"Au–Ga": 2.73, "Ag–Ag": 2.84, "Ag–Au": 2.85}, "neighbours": {"Ag1": "3 Au at 2.85 Å and 9 Ag (6 at 2.87 and 3 at 2.90 Å) [cuboctahedron]", "Ag2": "8 Ag at 2.85 to 2.88 Å, 2 Au at 2.87 Å and 1 Ga at 2.98 Å", "Ag3": "7 Ag (2 at 2.84, 2 at 2.85 and 3 at 2.90 Å), 2 Au at 2.85 Å and 2 Ga at 2.87 Å", "Au": "1 Ga at 2.73 Å, 5 Ag (3 at 2.85 and 2 at 2.87 Å) and 4 Au at 2.87 Å", "Ga": "3 Au at 2.73 Å and 9 Ag (6 at 2.87 and 3 at 2.98 Å) [cuboctahedron]"}, "lowest_mixture_of_other_formulas": [{"formula": "Ag3Au", "space_group": "Pm-3m", "share_of_atoms": 0.849, "formation_energy_eV_per_atom": -0.059, "structure_is_from": "the Materials Project"}, {"formula": "AuGa2", "space_group": "Fm-3m", "share_of_atoms": 0.091, "formation_energy_eV_per_atom": -0.225, "structure_is_from": "the Materials Project"}, {"formula": "AuGa", "space_group": "Pnma", "share_of_atoms": 0.061, "formation_energy_eV_per_atom": -0.219, "structure_is_from": "the Materials Project"}], "energy_above_that_mixture_meV_per_atom": 94}, "structure": {"cell": {"a": 5.742, "c": 6.99}, "sites": [["Ag", "1a", 0, 0, 0], ["Ag", "3d", 0.5005, 0.4995, 0.0046], ["Ag", "3d", 0.8315, 0.1685, 0.338], ["Au", "3d", 0.1668, 0.8332, 0.6688], ["Ga", "1b", "1/3", "2/3", 0.3583]], "relaxed_in": "r²SCAN", "before_relaxation": {"source": "a calculated one from the Alexandria database", "space_group": "P3m1", "cell": {"a": 5.8, "c": 7.084}, "sites": [["Ag", "1a", 0, 0, 0], ["Ag", "3d", 0.5003, 0.4997, 0.0029], ["Ag", "3d", 0.8317, 0.1683, 0.337], ["Au", "3d", 0.1669, 0.8331, 0.6674], ["Ga", "1b", "1/3", "2/3", 0.3502]]}}, "notes_on_the_results": {"notes": ["No lower state came from starting with parallel spins."]}, "run_times": {"relaxation_and_ground_state": ["The learned potential PET-MAD, first guess at the structure, which DFT may not use (11 atoms): 11 s on 4 vCPUs (AMD EPYC).", "r²SCAN single point, 5 runs (11 atoms): from 10 s (144 k-points, spin-polarised, light settings) to 17 s (525 k-points) on 4 vCPUs (AMD EPYC), summing to 60 s.", "r²SCAN relaxation, 2 runs (11 atoms, 5 steps): 8 s (243 k-points) and 13 s (525 k-points) on 16 vCPUs (AMD EPYC).", "r²SCAN single point with band energies (11 atoms, 288 k-points, bands at 131 k-points): 13 s on 16 vCPUs (AMD EPYC).", "r²SCAN single point with density of states (11 atoms, 5×5×5 k-mesh, 10×10×10 k-mesh for the density of states): 9 s on 16 vCPUs (AMD EPYC).", "r²SCAN+SOC single point with density of states (11 atoms, 5×5×5 k-mesh, 10×10×10 k-mesh for the density of states): 2.4 min on 16 vCPUs (Intel Xeon).", "Together these used 54 vCPU-minutes."]}}